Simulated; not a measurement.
{"formula": "La2Au4Ga3Bi", "space_group": "P-4m2", "property": "orbital make-up of the electronic states", "method": {"name": "r²SCAN, with Löwdin's projections of the states", "program": "our DFT code", "known_error": "In our tests on 61 crystals, our DFT code and VASP agreed within 0.05 eV on a centre and 1 point on a share nine times in ten, but another choice of orbitals often changes a share by 10 to 60% of itself, and typically moves a centre by 0.1 eV, or by 0.3 for an early metal's d and 0.7 for a metal's p."}, "notes": ["Our DFT code projects the states on free atoms' orbitals, made orthogonal by Löwdin's method, and our own script averages over energy, so counts and shares are approximate.", "A shell's centre is the mean energy of the middle 80% of its filled states, over all its element's atoms, and its marks are the means around their 10% and 90% points. Its count includes its share of the bonds, so a formally empty shell has one too.", "Energies are from the Fermi level, and states are counted down to −12 eV, or −17 for La 5d, Ga 4s, Ga 4p, Bi 6s and Bi 6p. A shell may have gaps between its marks, so its centre is a mean and needn't be a level. Weight in a distant band can pull a mark far out, and the centre too.", "Densities of states are of both spins, and are converged to about 5%, except beside narrow peaks and in dips. Those at the Fermi level are averaged over about 0.1 eV, so beside a steep edge they take in its tail.", "The rest of the states lies in shells that aren't named, such as most elements' outer s, or in no orbital, as between the atoms. Most metals' empty p shells aren't projected on, so their neighbours' counts and shares take in part of that weight.", "The d shell of La is wide enough to take in part of the neighbours' states, so its weight in the filled states and at the Fermi level can be too high.", "The f shell of La is empty in the free atom, so its count is mixed in from other states, and its weight in the filled states and at the Fermi level depends much on the projection.", "These states are calculated without spin–orbit coupling, which would split Au 5d and Bi 6p."], "values": {"filled_shells": {"La 5d": {"electrons_per_atom": 2.0, "centre_eV": -2.46, "lower_mark_eV": -6.9, "upper_mark_eV": -0.3}, "La 4f": {"electrons_per_atom": 0.2, "centre_eV": -1.88, "lower_mark_eV": -5.4, "upper_mark_eV": -0.2}, "Au 5d": {"electrons_per_atom": 9.5, "centre_eV": -5.04, "lower_mark_eV": -6.1, "upper_mark_eV": -3.7}, "Ga 4s": {"electrons_per_atom": 1.3, "centre_eV": -6.41, "lower_mark_eV": -8.7, "upper_mark_eV": -1.6}, "Ga 4p": {"electrons_per_atom": 2.3, "centre_eV": -3.03, "lower_mark_eV": -6.7, "upper_mark_eV": -0.4}, "Bi 6s": {"electrons_per_atom": 1.7, "centre_eV": -11.2, "lower_mark_eV": -12.5, "upper_mark_eV": -3.8}, "Bi 6p": {"electrons_per_atom": 3.3, "centre_eV": -3.6, "lower_mark_eV": -7.1, "upper_mark_eV": -0.8}}, "states_at_the_fermi_level_per_eV_per_atom": 0.47, "mean_states_per_eV_per_atom_in_ranges_from_the_fermi_level": {"−1.5 to 0 eV": 0.47, "−0.3 to 0 eV": 0.49, "0 to 0.3 eV": 0.47, "0 to 1.5 eV": 0.4}, "shares_at_the_fermi_level_percent": {"La 5d": 34, "Ga 4p": 30, "Au 5d": 9, "Bi 6p": 8, "La 4f": 5, "Ga 4s": 4, "Bi 6s": 1, "the rest": 9}, "states_at_the_fermi_level_per_eV_per_atom_of_its_element": {"La 5d": 0.79, "La 4f": 0.11, "Au 5d": 0.11, "Ga 4s": 0.068, "Ga 4p": 0.47, "Bi 6s": 0.056, "Bi 6p": 0.37}}, "structure": {"cell": {"a": 4.475, "c": 11.209}, "sites": [["La", "2g", 0, 0.5, 0.2312], ["Au", "1a", 0, 0, 0], ["Au", "1b", 0.5, 0.5, 0], ["Au", "2g", 0, 0.5, 0.659], ["Ga", "1c", 0.5, 0.5, 0.5], ["Ga", "2g", 0, 0.5, 0.8809], ["Bi", "1d", 0, 0, 0.5]], "relaxed_in": "r²SCAN", "starting_structure": "a calculated one from the Alexandria database"}, "ground_state": {"method": "r²SCAN", "program": "our DFT code", "energy_above_hull_meV_per_atom": 67, "magnetic_order": "none"}, "notes_on_the_results": {"notes": ["Within 1.5 eV of the Fermi level the density of states, per eV and atom and averaged over about 0.1 eV, is highest (1.04) at the upper end of that range. Within 1.5 eV of the Fermi level it is lowest (0.17) at +0.95 eV."]}, "run_times": {"this_property": ["Our DFT code, r²SCAN single point with density of states (10 atoms, 256 k-points, 1,350-point k-mesh for the density of states): 26 s on 16 vCPUs (AMD EPYC)."]}}